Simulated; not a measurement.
{"formula": "CuInS2", "space_group": "I-42d", "property": "point defect", "of": {"defect": "In on Cu's site"}, "method": {"name": "HSE06 supercell at one k-point, with the atoms held where r²SCAN left them after a search in PBEsol, and corrected for its size", "program": "VASP 6.6.1, with our DFT code for the band gap and the permittivities, and pydefect 0.10.1 for the correction", "known_error": "This sort of defect wasn't checked systematically, but donors' levels deeper than 0.1 eV were 0.3 eV from measured ones on average, and anion vacancies' 0.5 eV."}, "notes": ["Only the nearest neighbours are listed, so longer bonds may be left out.", "A shallow level's depth isn't the hybrid's own, since the model takes its mass and permittivity from the study in r²SCAN.", "The remaining notes are on the crystal's structure and ground state.", "r²SCAN puts Cu's and Ag's filled d levels too high, so such a compound's gap is typically 0.6 to 1.1 eV too narrow, and can close."], "caution": "Some of these results are doubtful; see the notes after them.", "structure": {"cell": {"a": 5.522, "c": 11.131}, "sites": [["Cu", "4a", 0, 0, 0], ["In", "4b", 0, 0, 0.5], ["S", "8d", 0.2217, 0.25, 0.125]], "relaxed_in": "r²SCAN", "starting_structure": "a measured one from the Crystallography Open Database"}, "values": {"host_band_gap_eV": 1.19, "stable_charges": [2, 1, 0], "further_charges_may_be_stable": true, "transition_levels": [{"charges": "+2/+1", "above_valence_band_eV": 1.14, "below_conduction_band_eV": 0.05, "kind": "shallow donor"}, {"charges": "+1/0", "above_valence_band_eV": 1.18, "below_conduction_band_eV": 0.01, "kind": "shallow donor"}]}, "ground_state": {"method": "r²SCAN", "program": "our DFT code", "energy_above_hull_meV_per_atom": 0, "magnetic_order": "none"}, "notes_on_the_results": {"notes": ["Charges from +2 to 0 were calculated, in a supercell of 48 atoms whose images lie 10.4 Å apart. There, at one mean-value k-point, away from Γ, VASP relaxed seven defect structures with PBEsol, and then, with r²SCAN, the best at each charge that the defect held. A relaxation stops, often at its first step in the second functional, once it is predicted to gain under 4 meV more in the first or 8 meV in the second, and that gain is counted. One that runs out of steps may have up to 50 meV left. The size correction (after Kumagai and Oba) uses a static permittivity of 11.0 to 11.5 by axis, from our DFT code's perturbation theory with r²SCAN. That functional gives this crystal a direct gap of only 0.36 eV, so the permittivity is a rough one, from a coarse k-mesh that avoids the points of high symmetry.", "VASP then ran HSE06 on three of the defect's structures and on the perfect cell, with the atoms held. Those are the states that were stable in r²SCAN or might become so, and the hybrid hasn't tested any other charge. The valence-band top is the perfect cell's highest level, moved by r²SCAN's step from its k-point to the true top, and the gap of 1.2 eV is HSE06's by our DFT code.", "As the Fermi level rises through the gap, the defect's charge goes from +2 to +1, then 0. (+2/+1) is shallow: no deeper state of its electron was found, and a hydrogen-like model with a calculated band mass of 0.12 free-electron masses binds it by roughly 0.051 eV. (+1/0) is shallow: no deeper state of its electron was found, and a hydrogen-like model with a calculated band mass of 0.12 free-electron masses binds it by roughly 0.013 eV. No negative state was found to be stable in the gap.", "Counting from the valence-band top, the study from r²SCAN's energies, in the same gap, has (+2/+1) shallow, about 0.051 eV from the conduction-band bottom by a hydrogen-like model; (+1/0) shallow, about 0.013 eV from the conduction-band bottom by a hydrogen-like model.", "At a charge of +2, it has 4 S at 2.49 Å, where Cu had 4 S at 2.31 Å.", "No run was made at a negative charge, since the search stops where PBEsol shows no level of the defect's own for more electrons, so such a state isn't ruled out."]}, "run_times": {"this_property": ["Our DFT code, r²SCAN single point (8 atoms, 75 k-points): 6 s on 4 vCPUs (AMD EPYC).", "Our DFT code, HSE06 single point (8 atoms, 5×5×5 k-mesh): 32 s on 16 vCPUs (AMD EPYC).", "Our DFT code, r²SCAN single point with band energies (8 atoms, 147 k-points, bands at 4 k-points): 9 s on 4 vCPUs (AMD EPYC).", "Our DFT code, r²SCAN DFPT permittivity and Born charges with their ground state (8 atoms, 75 k-points): 8.7 min on 4 vCPUs (AMD EPYC).", "Our DFT code, r²SCAN DFPT Γ-point phonons with their ground state (8 atoms, 75 k-points): 4.8 min on 16 vCPUs (AMD EPYC).", "pydefect, finite-size charge corrections, 16 runs: 2 to 3 s each on 4 vCPUs, summing to 34 s.", "Its runs, timed or not, include those on the perfect crystal, and the semilocal search for the defect's structures."]}}